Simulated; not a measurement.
{"formula": "VCoAl", "space_group": "Cmcm", "property": "plasma frequency and Fermi velocity", "method": {"name": "r²SCAN", "program": "The DFT code and BoltzTraP2 26.3.1", "known_error": "In our tests on 28 metals, its plasma frequencies missed the measured ones by 13% in the median and were mostly too high, most of all in the magnets Fe and FeSn, at 1.7 and 2.6 times the measured."}, "notes": ["BoltzTraP2 interpolated the bands from 545 irreducible k-points. The sums over the Fermi surface are at 300 K, without spin–orbit coupling. The plasma frequency is Drude's, unscreened. All electrons are taken to have one mean free path λ, which isn't calculated. Correlations that make electrons heavier are left out.", "These are the figures of the magnetic order that is given, and can change much with that order.", "The remaining notes are on the crystal's structure and ground state.", "r²SCAN puts the magnetic metals Cr, Fe and Co too low in energy beside many of their compounds, so one that has been made can seem unstable, most of all where that element is among its competing phases.", "r²SCAN can give a metal moments that are too large, or that the real one lacks, and can choose the wrong order."], "structure": {"cell": {"a": 2.911, "b": 12.526, "c": 3.974}, "sites": [["V", "4c", 0, 0.2428, 0.25], ["Co", "4c", 0, 0.583, 0.25], ["Al", "4c", 0, 0.9207, 0.25]], "relaxed_in": "r²SCAN", "starting_structure": "a calculated one from the Alexandria database"}, "values": {"plasma_frequency_eV": 3.19, "rms_fermi_velocity_1e5_m_per_s": 3.28, "resistivity_times_mean_free_path_1e-16_ohm_m2": 17.2, "lowest_plasma_frequency_eV": 1.62, "highest_plasma_frequency_eV": 4.23, "resistivity_times_mean_free_path_along_best_axis_1e-16_ohm_m2": 10.4, "resistivity_times_mean_free_path_along_worst_axis_1e-16_ohm_m2": 56.4}, "ground_state": {"method": "r²SCAN", "program": "dft", "energy_above_hull_meV_per_atom": 48, "magnetic_order": "antiferromagnetic"}, "notes_on_the_results": {"notes": ["The plasma frequency is 4.23 eV along c, 3.16 along a and 1.62 along b, with a root mean square of 3.19. On their own k-mesh, these sums have 0.44 states per eV and atom at the Fermi level.", "The resistivity times λ is 10.4 × 10⁻¹⁶ Ω m² along c, 16.3 along a and 56.4 along b, with a harmonic mean of 17.2."]}, "run_times": {"this_property": ["r²SCAN single point with band energies, 3 runs (6 atoms, 1,280 k-points, spin-polarised): from 17 s (bands at 186 k-points) to 24 s (bands at 320 k-points) on 16 vCPUs (AMD EPYC), summing to 62 s.", "BoltzTraP2, band interpolation and Boltzmann transport, 2 runs (6 atoms, 10 bands): 9 s (186 irreducible k-points) and 10 s (545 irreducible k-points) on 4 vCPUs (AMD EPYC).", "Together these used 18 vCPU-minutes."]}}